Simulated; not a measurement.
{"material": "amorphous In₅₆W₁₇Al₁₅Si₁₂ oxide", "nominal_atomic_percent": {"Al": 5.33, "In": 19.89, "O": 64.48, "Si": 4.26, "W": 6.04}, "how_its_cells_were_made": "The learned potential PET-MAD-S 1.6 cooled 6 melts of about 99 atoms (starting temperature 3100 to 3500 K) at 68 to 76 K/ps, with its pressure corrected to DFT's, to 45% of their starting temperature, and then to 300 K in a few ps. VASP, in r²SCAN+rVV10 without spin, then relaxed each glass's atoms and volume at 0 K. Springs kept the hot anions from pairing. So fast a quench leaves more disorder than a real glass has, and the composition may really crystallise or unmix.", "cell": "Number 6 of 6. One cell's values scatter about the glass's.", "atoms_in_the_cell": {"Al": 5, "In": 19, "O": 62, "Si": 4, "W": 6}, "structure": {"method": "A learned potential's quench, last relaxed in r²SCAN+rVV10 by our DFT code.", "cubic_cell_side_angstrom": 10.674, "positions_angstrom": {"Al": [[5.26, 8.32, 3.1], [3.99, 7.26, 7.97], [8.57, 8.15, 7.17], [5.49, 5.51, 1.51], [0.18, 3.85, 1.45]], "In": [[8.43, 8.4, 2.63], [10.63, 9.53, 9.27], [2.35, 1.48, 8.89], [3.18, 9.56, 5.65], [5.98, 2.04, 9.25], [10.26, 10.49, 6.25], [0.37, 0.8, 1.03], [2.94, 5.77, 0.04], [7.85, 2.96, 1.08], [1.1, 6.96, 7.73], [5.5, 0.69, 1.92], [5.65, 9.94, 8.09], [3.4, 9.39, 0.25], [9.46, 2.64, 4.02], [0.02, 6.04, 4.16], [7.52, 5.35, 3.59], [5.58, 2.68, 4.41], [2.86, 5.08, 5.22], [6.55, 7.47, 9.86]], "O": [[6.72, 9.03, 3.8], [4.13, 6.1, 6.48], [1.01, 5.24, 0.58], [7.09, 4.86, 1.58], [8.39, 6.45, 9.74], [3.32, 0.98, 5.25], [6.7, 0.73, 6.8], [9.45, 4.31, 5.48], [9.42, 10.29, 0.13], [2.74, 8.31, 7.2], [4.55, 8.53, 9.26], [8.28, 0.91, 4.73], [2.84, 7.57, 1.29], [5.72, 2.51, 0.59], [4.55, 3.87, 5.63], [1.12, 9.69, 4.93], [6.7, 5.2, 5.52], [7.38, 8.63, 8.32], [1.47, 0.52, 7.15], [3.98, 4.54, 1.5], [1.67, 2.74, 1.59], [0.27, 1.93, 9.83], [2.28, 2.98, 7.25], [8.83, 6.5, 6.77], [3.61, 0.92, 0.76], [9.8, 9.83, 3.14], [1.91, 3.32, 4.59], [8.18, 2.22, 9.72], [5.69, 6.62, 2.89], [1.1, 6.02, 5.88], [2.39, 5.87, 3.36], [9.8, 2.27, 1.88], [10.27, 4.42, 3.02], [7.55, 0.66, 1.57], [3.57, 8.27, 3.81], [3.19, 3.17, 10.06], [8.81, 6.87, 3.96], [1.55, 10.35, 2.3], [0.15, 1.58, 5.2], [5.1, 6.34, 0.06], [9.52, 0.41, 8.18], [5.27, 3.62, 8.08], [9.63, 7.04, 1.36], [4.35, 0.85, 8.62], [10.47, 5.35, 8.47], [2.79, 6.24, 8.78], [8.4, 9.31, 5.84], [9.49, 4.35, 0.34], [7.43, 3.2, 3.56], [7.53, 4.48, 7.81], [4.33, 2.37, 2.79], [0.96, 7.9, 3.15], [4.89, 9.39, 1.73], [5.29, 9.42, 6.04], [5.71, 6.48, 8.06], [6.67, 0.02, 9.88], [1.69, 10.34, 10.1], [0.41, 7.51, 9.8], [5.77, 0.66, 4.07], [9.71, 2.96, 7.69], [7.44, 8.75, 0.78], [10.32, 8.59, 7.44]], "Si": [[9.57, 1.89, 8.89], [7.78, 10.3, 0.32], [0.67, 9.53, 3.37], [2.51, 7.39, 2.88]], "W": [[9.95, 6.15, 10.56], [1.93, 1.99, 5.81], [3.45, 2.72, 1.13], [5.65, 4.97, 6.96], [9.2, 4.75, 7.23], [6.97, 10.48, 5.26]]}}, "density": {"method": "The volume that VASP's r²SCAN+rVV10 gave after the learned potential's quench.", "known_error": "It was 4% from the measured density (root mean square) in 45 oxide glasses and dense films.", "g_per_cm3": 6.18}, "thermal_conductivity": {"method": "Calculated by the harmonic theory of Allen and Feldman, in r²SCAN+rVV10 without spin, by our plane-wave PAW DFT code. That relaxed the cell's atoms again at its volume, to 0.003 eV/Å, and found its force constants by perturbation theory, at 500 eV and Γ. They were interpolated to 4×4×4 wavevectors, with the long-ranged forces of the Born charges. A mode's diffusivity sums its couplings to the others by the heat flux, and we gave that sum's delta function a Gaussian's standard deviation of 1.2 meV, which is four spacings of the lower half of the modes. The modes have Bose–Einstein statistics, and the structure is frozen at every temperature. Anharmonicity, the long free paths of sound waves, any electrons' heat and a film's interfaces are left out.", "known_error": "It usually reads low, and it failed its check on films. For about 55 bulk oxide glasses at room temperature, it gave a median 0.8 of the measured value, and 0.65 to 1.1 for eight in ten. About a quarter of those were measured as diffusivities, which we multiplied by our own heat capacities. For 19 oxide and nitride films the median was 0.8 too, but that range was 0.5 to 1.6, and it predicted the changes between one laboratory's films no better than assuming none. In–Zn and In–Ga–Zn oxides read 0.45 to 0.75, and no oxide of Hf or Zr could be checked. Other temperatures are nearly unchecked, and the cold values can be much lower still, as Si₃N₄'s was at 100 K.", "cautions": ["Some of these results are doubtful; see the notes after them."], "at_300_k_w_per_m_k": 0.68, "along_x_y_and_z_at_300_k_w_per_m_k": [0.7, 0.691, 0.651], "by_temperature_w_per_m_k": {"100 K": 0.384, "150 K": 0.502, "200 K": 0.582, "250 K": 0.639, "300 K": 0.68, "400 K": 0.733, "500 K": 0.763, "600 K": 0.782}, "notes_on_the_results": {"cautions": ["In this cell, some interpolated modes away from Γ are imaginary, and are left out."]}}, "dielectric_response": {"method": "Perturbation theory in r²SCAN+rVV10 by our DFT code, on a shifted 2×2×2 mesh, with the ions' part from the harmonic modes at Γ. One soft mode can dominate that part in a cell.", "known_error": "These weren't themselves checked against measurements. In 356 oxide cells both constants were a median 2% above those of a method in VASP, whose static constant erred by about 25% against measured oxides. That one was 1.6 to 1.8 times too high for five of nine films with much La or Zr, and only 0.4 to 0.6 of the four highest measured constants, those of Nb₂O₅, SrTa₂O₆, LaLuO₃ and a bismuth borate.", "electronic_dielectric_constant": 3.94, "static_dielectric_constant": 16.9, "mean_born_charges_e": {"Al": 2.97, "In": 3.44, "O": -2.08, "Si": 3.38, "W": 5.84}}, "run_times": ["r²SCAN+rVV10 relaxation, perturbation theory with a field and Allen–Feldman sums in our DFT code (96 atoms): 488 s on 16 vCPUs (AMD EPYC)."]}